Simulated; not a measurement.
{"formula": "MgZnS2", "space_group": "P-4m2", "property": "point defect", "of": {"defect": "Al on Mg's site"}, "method": {"name": "HSE06 supercell at one k-point, with the atoms held where r²SCAN left them after a search in PBEsol, and corrected for its size", "program": "VASP 6.6.1, with our DFT code for the band gap and the permittivities, and pydefect 0.10.1 for the correction", "known_error": "Twenty donors' levels were 0.13 eV from measured ones on average, but the eight deeper than 0.1 eV were 0.3 off and the worst 1.2."}, "notes": ["Charges from +1 to −1 were calculated, in a supercell of 48 atoms whose images lie 10.3 Å apart. There, at one mean-value k-point, away from Γ, VASP relaxed nine defect structures with PBEsol, and then, with r²SCAN, the best at each charge that the defect held. A relaxation stops, often at its first step in the second functional, once it is predicted to gain under 4 meV more in the first or 8 meV in the second, and that gain is counted. One that runs out of steps may have up to 50 meV left. The size correction (after Kumagai and Oba) uses a static permittivity of 7.2 to 7.5 by axis.", "Only the nearest neighbours are listed, so longer bonds may be left out.", "The remaining notes are on the crystal's structure and ground state.", "The gap in r²SCAN is typically 20 to 30% too narrow, by our tests."], "caution": "Some of these results are doubtful; see the notes after them.", "values": {"host_band_gap_eV": 3.81, "stable_charges": [1, 0], "transition_levels": [{"charges": "+1/0", "above_valence_band_eV": 3.75, "below_conduction_band_eV": 0.06, "kind": "shallow donor"}]}, "structure": {"cell": {"a": 3.901, "c": 5.545}, "sites": [["Mg", "1a", 0, 0, 0], ["Zn", "1c", 0.5, 0.5, 0.5], ["S", "2g", 0, 0.5, 0.2626]], "relaxed_in": "r²SCAN", "starting_structure": "a calculated one from the Materials Project"}, "ground_state": {"method": "r²SCAN", "program": "our DFT code", "energy_above_hull_meV_per_atom": 31, "magnetic_order": "none"}, "notes_on_the_results": {"notes": ["VASP then ran HSE06 on three of the defect's structures and on the perfect cell, with the atoms held. Those are the states that were stable in r²SCAN or might become so, and the hybrid hasn't tested any other charge. The valence-band top is the perfect cell's highest level, moved by r²SCAN's step from its k-point to the true top, and the gap of 3.8 eV is HSE06's by our DFT code.", "As the Fermi level rises through the gap, the defect's charge goes from +1 to 0. (+1/0) is shallow: no deeper state of its electron was found, and a hydrogen-like model with a calculated band mass of 0.24 free-electron masses binds it by roughly 0.06 eV. No negative state was found to be stable in the gap (though the crossing (+1/−1) lies only 0.11 eV inside the conduction band).", "Counting from the valence-band top, the study from r²SCAN's energies, in the same gap, has (+1/0) shallow, about 0.06 eV from the conduction-band bottom by a hydrogen-like model.", "At a charge of +1, it has 4 S at 2.29 Å, where Mg had 4 S at 2.43 Å.", "In HSE06 some of the charge is in a band at a charge of 0, so that state is left out.", "These further numbers aren't settled. A state at a charge of 0 isn't counted, since some of the charge is in a band. If it is counted, then by HSE06's own states, at +1, 0 and −1, (+1/0) lies 0.44 eV inside the conduction band. The energy of so spread an electron depends on the cell. At its one k-point, the perfect crystal's lowest empty level lies 0.90 eV above the conduction-band bottom, and the electron gains up to 0.13 eV by exchange with itself.", "A shallow level's depth isn't the hybrid's own, since the model takes its mass and permittivity from the study in r²SCAN. HSE06 often makes so wide a gap too narrow, by a few tenths of an eV or, in the widest, by over 2 eV, so levels may lie further from one edge or both than is given, and one just inside the true gap may be missed."]}, "run_times": {"this_property": ["Our DFT code, r²SCAN single point (4 atoms, 96 k-points): 4 s on 4 vCPUs (AMD EPYC).", "Our DFT code, HSE06 single point (4 atoms, 64 k-points): 4 s on 16 vCPUs (AMD EPYC).", "Our DFT code, r²SCAN single point with band energies (4 atoms, 216 k-points, bands at 4 k-points): 5 s on 4 vCPUs (Intel Xeon 6975P-C).", "Our DFT code, r²SCAN DFPT Γ-point phonons, permittivity and Born charges with their ground state (4 atoms, 96 k-points, further k-points of its own for the field's response): 24 s on 4 vCPUs (Intel Xeon 6975P-C).", "pydefect, finite-size charge corrections, 13 runs: 2 to 3 s each on 4 vCPUs, summing to 29 s.", "Its runs, timed or not, include those on the perfect crystal, and the semilocal search for the defect's structures."]}}